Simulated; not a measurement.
{"formula": "MgNbRu2", "space_group": "P4/mmm", "property": "optical response and colour of a metal", "method": {"name": "r²SCAN", "program": "dft", "known_error": "In our tests on 21 metals, its reflectance near 633 nm missed the measured one by 4 percentage points in the median, but by 19 to 28 in copper, TiN and AuAl₂, and in an earlier test by 38 in VN."}, "notes": ["The spectrum is that of independent particles, without local fields or spin–orbit coupling. The free electrons' damping isn't calculated, but taken as 0.1 eV. The transitions between bands are smeared by 0.1 eV, and their lifetimes, which would smooth peaks and dips, are left out.", "A reflectance is a flat surface's at normal incidence, and the colour is that of its mirror reflection in daylight. They and ε are means over polarisations. The film is free-standing and has that mean ε, and the sunlight is AM1.5G. The sphere is far smaller than the wavelength, and a value for a range is a mean over photon energy. The dip is the lowest clear local minimum from 390 to 750 nm, and its place is only rough.", "The lowest plasmon is taken as the first energy at which ε₁ rises through zero with an ε₂ under 2, or under 5 if that zero is sharp. The strongest peak of energy loss can lie far higher. Over 8 eV ε₁ often grazes zero, so the plasmon can be many eV wide, and another zero could have counted. Its energy hasn't been tested against measurement."], "structure": {"cell": {"a": 3.136, "c": 6.247}, "sites": [["Mg", "1a", 0, 0, 0], ["Nb", "1b", 0, 0, 0.5], ["Ru", "2h", 0.5, 0.5, 0.2606]], "relaxed_in": "r²SCAN", "starting_structure": "a calculated one from the Open Quantum Materials Database"}, "values": {"unscreened_plasma_energy_of_free_electrons_eV": 5.24, "least_unscreened_plasma_energy_over_polarisations_eV": 4.3, "polarisation_of_plasmon_and_onset": "across c", "lowest_plasmon_eV": 13.9, "interband_onset_eV": null, "reflectance_percent": {"450 nm": 56, "550 nm": 55, "633 nm": 53, "650 nm": 53}, "permittivity_at_633_nm": {"ε1": 14, "ε2": 26}, "dip_in_reflectance": {"wavelength_nm": 410, "reflectance_percent": 50}, "interband_ε2": {"0.5 eV": 56, "0.75 eV": 24, "1 eV": 15, "1.25 eV": 12, "1.5 eV": 12, "2 eV": 26, "3 eV": 18, "5 eV": 11}, "colour_CIELAB": {"L*": 79, "a*": -2, "b*": -1, "C*": 2}, "sunlight_absorbed_by_an_opaque_piece_percent": 44, "daylight_through_a_10_nm_film_percent": 15, "width_of_hyperbolic_range_eV": 0.0, "absorption_of_a_small_sphere_in_water_um2_per_um3": {"400 to 700 nm": 9.5, "700 to 1350 nm": 6.0}, "mean_interband_ε2_from_800_to_2500_nm": 20}, "ground_state": {"method": "r²SCAN", "program": "dft", "energy_above_hull_meV_per_atom": 0, "magnetic_order": "none"}, "notes_on_the_results": {"notes": ["The free electrons' plasma energy is 5.24 eV (5.7 across c and 4.3 along c). The plasmon is given for light polarised across c, where the crystal conducts best. That polarisation's ε₁ first rises through zero at 1.29 eV, but with an ε₂ of 11 that is too damped to count as a plasmon. The lowest zero that is sharp, or has little loss, is the plasmon at 13.90 eV.", "Up to 8 eV, the mean ε₂ of the transitions between bands has a local peak of 28 at 2.4 eV. For light polarised across c, the ε₂ of the transitions between bands is already over 1 at 0.3 eV, the lowest energy that is looked at, so no onset is given. A clear window, in which it stays under 1 just above the plasmon, is looked for only where the plasmon lies under 5 eV.", "At 633 nm, depending on the polarisation, it reflects 52% across c and 55% along c, a contrast of 4 points by the unrounded values.", "Between 0.5 and 5 eV, a small sphere of it in water absorbs with its most prominent peak at 1.26 eV, where its cross-section for each volume is 9.9 μm² per μm³ and ε is −1.5 + 11i for the polarisation that absorbs most. By 5 eV that cross-section has risen further, to 44. The sphere's plasmon needs ε₁ near −3.5 and a small ε₂.", "From 3.26 eV to 3.93 eV, ε₁ is negative for one polarisation and positive for another, and that is the widest of several such stretches. But to count as hyperbolic it has to be larger in size than ε₂ in both, and no such range is 0.05 eV wide. Within that stretch it comes nearest at 3.36 eV, where ε is −1.2 + 21i across c and 8.1 + 21i along c."]}, "run_times": {"this_property": ["r²SCAN single point with independent-particle optics (4 atoms, 968 k-points, 484-point k-mesh for the optics, 63 bands, k·p interpolation between the k-points): 31 s on 4 vCPUs (AMD EPYC)."]}}